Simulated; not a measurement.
{"formula": "Tl2TiCl4F2", "space_group": "C2/m", "property": "electric field gradients and quadrupole couplings", "method": {"name": "r²SCAN+rVV10", "program": "dft", "known_error": "In our tests on 74 crystals, 83 quadrupole couplings of various elements lay typically 10% from the measured ones, and within 25% four times in five, though small ones can be far off."}, "notes": ["The gradients are for atoms at rest. Vzz is the tensor's principal value of largest size. A coupling is the size of eQVzz/h, for the isotope's tabulated quadrupole moment Q (Stone, IAEA, INDC(NDS)-0833, 2021).", "Spin–orbit coupling is left out, which can move the gradients at and beside Tl. In our tests it moved some heavy elements' by next to nothing, and Bi's in Bi₂Se₃ by over half.", "We haven't compared a gradient at Tl with measurement, so the known error doesn't cover it.", "The remaining notes are on the crystal's structure and ground state.", "The gap of a halide in r²SCAN+rVV10 is typically 25 to 35% too narrow, by our tests."], "caution": "Some of these results are doubtful; see the notes after them.", "structure": {"cell": {"a": 10.909, "b": 6.882, "c": 5.45, "beta": 99.96}, "sites": [["Tl", "4i", 0.3314, 0, 0.6883], ["Ti", "2a", 0, 0, 0], ["Cl", "8j", 0.0995, 0.2454, 0.8007], ["F", "4i", 0.132, 0, 0.2586]], "relaxed_in": "r²SCAN+rVV10", "starting_structure": "a calculated one from the Alexandria database"}, "values": {"sites": {"Tl": {"Vzz_1e21_V_per_m2": -3.43, "asymmetry": 0.85}, "Ti": {"Vzz_1e21_V_per_m2": -9.85, "asymmetry": 0.01, "isotope": "49Ti", "quadrupole_coupling_size_MHz": 58.8, "highest_NQR_line_MHz": 12.6}, "Cl": {"Vzz_1e21_V_per_m2": 7.47, "asymmetry": 0.69, "Vzz_axis": "towards a neighbouring Ti", "isotope": "35Cl", "quadrupole_coupling_size_MHz": 14.7, "highest_NQR_line_MHz": 7.93}, "F": {"Vzz_1e21_V_per_m2": 3.67, "asymmetry": 0.31}}}, "ground_state": {"method": "r²SCAN+rVV10", "program": "dft", "energy_above_hull_meV_per_atom": 13, "magnetic_order": "none"}, "notes_on_the_results": {"notes": ["By Löwdin's projections, Cl's p orbital along the axis of Vzz holds 1.72 electrons, and the two across it 1.83 each on average. These counts move charge from anions to cations, so they compare only between sites with like neighbours, and to about 0.03 electron. In our tests an imbalance of under 0.2 electron followed the gradient poorly.", "Where the asymmetry is near 1, Vzz's sign and axis say little."]}, "run_times": {"this_property": ["r²SCAN+rVV10 single point with electric field gradients (9 atoms, 216 k-points): 38 s on 4 vCPUs (Intel Xeon).", "r²SCAN+rVV10 single point (9 atoms, 216 k-points): 40 s on 4 vCPUs (Intel Xeon).", "Together these used 5.2 vCPU-minutes."]}}